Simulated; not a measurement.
{"formula": "Sr3RhRu2O9", "space_group": "P-3m1", "property": "electric field gradients and quadrupole couplings", "method": {"name": "r²SCAN", "program": "dft", "known_error": "In our tests on 74 crystals, none a known magnet or with a U, 83 quadrupole couplings lay typically 10% from the measured ones, but small ones can be far off, and in four salts with nearly degenerate d orbitals Fe's Mössbauer splittings were mostly 1.6 to 3 times too large."}, "notes": ["The gradients are for atoms at rest. Vzz is the tensor's principal value of largest size. A coupling is the size of eQVzz/h, for the isotope's tabulated quadrupole moment Q (Stone, IAEA, INDC(NDS)-0833, 2021). A site's number counts its element's sites in the structure's order.", "The gradients are those of the magnetic state, whose order, uneven filling of the orbitals or slight distortion can give a site a gradient or an asymmetry that the structure's symmetry forbids. Where it makes a site's atoms differ, the largest is given. An NQR line leaves out the hyperfine field of that order, which would split it.", "The remaining notes are on the crystal's structure and ground state.", "Without a U, r²SCAN can turn an insulating oxide or halide with moments into a metal.", "The ground state leaves out spin–orbit coupling, which is strong on Rh and Ru, and can change or remove the moments, and with them the order and any gap.", "r²SCAN can give a metal moments that are too large, or that the real one lacks, and can choose the wrong order."], "caution": "Some of these results are doubtful; see the notes after them.", "values": {"sites": {"Sr1": {"Vzz_1e21_V_per_m2": -0.84, "asymmetry": 0.0, "isotope": "87Sr", "quadrupole_coupling_size_MHz": 6.23, "highest_NQR_line_MHz": 1.04}, "Sr2": {"Vzz_1e21_V_per_m2": 0.49, "asymmetry": 0.0, "isotope": "87Sr", "quadrupole_coupling_size_MHz": 3.58, "highest_NQR_line_MHz": 0.597}, "Rh": {"Vzz_1e21_V_per_m2": 0.38, "asymmetry": 0.0}, "Ru": {"Vzz_1e21_V_per_m2": -0.22, "asymmetry": 0.0, "isotope": "101Ru", "quadrupole_coupling_size_MHz": 2.48, "highest_NQR_line_MHz": 0.744}, "O1": {"Vzz_1e21_V_per_m2": 10.4, "asymmetry": 0.01, "Vzz_axis": "towards a neighbouring Ru", "isotope": "17O", "quadrupole_coupling_size_MHz": 6.47, "highest_NQR_line_MHz": 1.94}, "O2": {"Vzz_1e21_V_per_m2": 12.4, "asymmetry": 0.0, "Vzz_axis": "along its bonds to Rh and Ru", "isotope": "17O", "quadrupole_coupling_size_MHz": 7.68, "highest_NQR_line_MHz": 2.3}}}, "structure": {"cell": {"a": 5.578, "c": 6.842}, "sites": [["Sr", "1a", 0, 0, 0], ["Sr", "2d", "1/3", "2/3", 0.3374], ["Rh", "1b", 0, 0, 0.5], ["Ru", "2d", "1/3", "2/3", 0.8321], ["O", "3e", 0.5, 0, 0], ["O", "6i", 0.168, 0.832, 0.671]], "relaxed_in": "r²SCAN", "starting_structure": "a calculated one from the Alexandria database"}, "ground_state": {"method": "r²SCAN", "program": "dft", "energy_above_hull_meV_per_atom": 36, "magnetic_order": "ferromagnetic"}, "notes_on_the_results": {"notes": ["By Löwdin's projections, O1's p orbital along the axis of Vzz holds 1.48 electrons, and the two across it 1.73 each on average; O2's p orbital along the axis of Vzz holds 1.45 electrons, and the two across it 1.75 each on average. These counts move charge from anions to cations, so they compare only between sites with like neighbours, and to about 0.03 electron. In our tests such counts followed large changes of a gradient, but not always those of about 10%.", "At Sr1, Sr2, Rh and Ru, a coarser mesh of k-points may change the gradient by up to a quarter, or by 0.04 × 10²¹ V/m² where it is small."]}, "run_times": {"this_property": ["r²SCAN single point with electric field gradients, 2 runs (15 atoms, spin-polarised): 17 s (486 k-points) and 42 s (1,152 k-points) on 16 vCPUs (AMD EPYC).", "r²SCAN single point (15 atoms, 486 k-points, spin-polarised): 25 s on 16 vCPUs (AMD EPYC).", "Together these used 22 vCPU-minutes."]}}